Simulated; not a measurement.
{"formula": "V3O(PO4)3", "space_group": "P2_1/m", "property": "effective masses", "method": {"name": "r²SCAN+U without spin–orbit coupling or phonons, as the bare bands' conductivity masses, averaged over each edge's carriers at 300 K", "program": "The DFT code and BoltzTraP2 26.3.1"}, "notes": ["A carrier's mass is the harmonic mean over directions.", "The distance to the next band is the least at one k-point, among the states within 0.1 eV of the edge.", "A density-of-states mass is that of one band with both spins which would hold as many carriers.", "The moments are held in their order, which a real crystal may have lost at 300 K. Another order, even of nearly the same energy, can halve or double a heavy mass.", "Values are capped at 50 mₑ. A heavier mass is only rough, and the interpolation's noise can make it far too light.", "These masses can depend strongly on the U, and with the same U two codes differed by a quarter in one of our tests. Real carriers in such a crystal may hop as small polarons, which are left out.", "Coordinates of k are in the reciprocal axes of the conventional cell.", "The remaining notes are on the crystal's structure and ground state.", "In our tests on oxides, the gap in r²SCAN with a U missed measured ones by 0.5 eV on average, and was about as often too wide as too narrow.", "r²SCAN+U can choose the wrong magnetic order, or give one to a crystal that really has none."], "caution": "Some of these results are doubtful; see the notes after them.", "structure": {"cell": {"a": 7.542, "b": 6.31, "c": 10.158, "beta": 98.84}, "sites": [["V", "2a", 0, 0, 0], ["V", "2e", 0.2112, 0.25, 0.5529], ["V", "2e", 0.6419, 0.25, 0.8143], ["P", "2e", 0.267, 0.25, 0.2282], ["P", "2e", 0.2979, 0.25, 0.8727], ["P", "2e", 0.7872, 0.25, 0.5236], ["O", "2e", 0.0881, 0.25, 0.1302], ["O", "2e", 0.2202, 0.25, 0.3739], ["O", "2e", 0.3414, 0.25, 0.7267], ["O", "2e", 0.496, 0.25, 0.9454], ["O", "2e", 0.6696, 0.25, 0.6314], ["O", "2e", 0.864, 0.25, 0.9083], ["O", "2e", 0.9896, 0.25, 0.5926], ["O", "4f", 0.1976, 0.0507, 0.9], ["O", "4f", 0.2459, 0.552, 0.5614], ["O", "4f", 0.3733, 0.0536, 0.2069]], "relaxed_in": "r²SCAN+U (U = 1 eV on V)", "starting_structure": "a calculated one from the Materials Project"}, "values": {"electron_mass_mₑ": 12, "electron_masses_by_direction_mₑ": {"along b": 4.1, "at 4° from a": "over 50", "at 4° from the normal to the ab plane": "over 50"}, "electron_density_of_states_mass_mₑ": 12, "effective_density_of_conduction_states_at_300_K_per_cm3": 1e+21, "conduction_bottom_at": "near k = (0.52, 0.42, −0.31)", "distance_to_the_next_conduction_band_of_its_spin_eV": 0.0, "distance_to_the_conduction_bottom_of_the_other_spin_eV": 0.81, "hole_mass_mₑ": 27, "hole_masses_by_direction_mₑ": {"along b": 9.2, "along a": "over 50", "normal to the ab plane": "over 50"}, "hole_density_of_states_mass_mₑ": 10, "effective_density_of_valence_states_at_300_K_per_cm3": 8.1e+20, "valence_top_at": "zone-boundary point k = (0.5, 0, −0.5)", "distance_to_the_next_valence_band_of_its_spin_eV": 0.0, "distance_to_the_valence_top_of_the_other_spin_eV": 1.66}, "ground_state": {"method": "r²SCAN+U", "program": "dft", "energy_above_hull_meV_per_atom": 48, "magnetic_order": "ferromagnetic", "kind_of_order_is_decided_in_this_method": false}, "notes_on_the_results": {"notes": ["Electrons, whose edge lies at a point near k = (0.52, 0.42, −0.31): 4.14 mₑ along b, 140 at 4° from a and 530 at 4° from the normal to the ab plane, with a harmonic mean of 12.0. Their density-of-states mass, that of one band with both spins which would hold as many carriers as all their valleys do, is 11.8 mₑ. At the edge's own wavevector, the next band of its spin lies 0.02 eV higher. Among the states within 0.1 eV of the edge, that vertical distance falls to zero. The other spin's edge lies about 0.81 eV higher.", "Holes, whose edge lies at the zone-boundary point k = (0.5, 0, −0.5): 9.23 mₑ along b, 340 along a and 900 normal to the ab plane, with a harmonic mean of 26.7. Their density-of-states mass, that of one band with both spins which would hold as many carriers as all their valleys do, is 10.1 mₑ. At the edge's own wavevector, the next band of its spin lies 0.11 eV lower. Among the states within 0.1 eV of the edge, that vertical distance falls to zero. The other spin's edge lies about 1.66 eV lower.", "The gap of these bands, 0.46 eV, is well under HSE06's, 1.72, but HSE06 can overstate the gaps of such compounds, so either may be the nearer.", "The real crystal may be a metal, without these band edges.", "The remaining notes are on the crystal's structure and ground state.", "The magnetic order is undecided, since the lowest states are too close to rank with confidence."], "on_the_method": {"known_error": "We have no test on magnets or on bands as narrow as its electrons' and holes', whose masses depend strongly on the functional and the U, and whose real carriers often hop as small polarons."}}, "run_times": {"this_property": ["r²SCAN+U single point with band energies, 6 runs (38 atoms, 96 k-points, spin-polarised): from 43 s (bands at 2 k-points) to 2.6 min (bands at 320 k-points) on 16 vCPUs (AMD EPYC), summing to 9.2 min.", "BoltzTraP2, band interpolation and Boltzmann transport (38 atoms, 8 bands, 285 irreducible k-points): 4 s on 4 vCPUs (AMD EPYC).", "Together these used 2.4 vCPU-hours."]}}